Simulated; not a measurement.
{"formula": "Ni(NH3)2Br2", "space_group": "C2/m", "property": "relaxed structure and formation energy", "method": {"name": "r²SCAN+U+rVV10 (U = 2.4 eV on Ni)", "program": "dft", "known_error": "On molecular and organic crystals with hydrogen in our tests, none with a Hubbard U, it put 14 formation energies 0.1 eV per atom below their measured enthalpies, and made volumes 5% too small, on average. Its competing phases and elements may have used any of our builds. Put on one zero, their energies agreed within 0.13 meV per atom in nine of ten, but about one magnetic run in fifty ended in another state."}, "notes": ["A learned potential took the relaxation's first steps, and DFT finished it. No distortion of lower symmetry was looked for, except any that an order of spins or orbitals brings, so the crystal may be unstable against one.", "The hull is built from a list of measured and predicted phases of these elements, in the same method. Most of those were relaxed by a learned potential and then loosely by DFT, which in a few left the potential's cell as it was.", "The energies of the metals with a U, and of O₂, F₂ and Cl₂, each have a shift that is fitted to measured formation enthalpies.", "The formation energy leaves out zero-point energy, which matters with so much hydrogen, and in our tests those of compounds rich in N–H bonds lay 0.06 to 0.19 eV per atom below their measured enthalpies.", "A label such as H1 counts that element's sites, in the structure's order.", "Its gap is called direct or indirect in the zone of the magnetic cell, which is twice as large as the crystal's primitive cell and folds its bands.", "In our tests on oxides of divalent Mn or Ni, the gap in r²SCAN with a U was mostly too narrow, by up to 1.8 eV.", "r²SCAN+U+rVV10 can choose the wrong magnetic order, or give one to a crystal that really has none."], "caution": "Some of these results are doubtful; see the notes after them.", "values": {"formation_energy_eV_per_atom": -0.556, "energy_above_hull_meV_per_atom": 0, "band_gap_eV": 2.86, "gap_is_direct": false, "least_direct_gap_eV": 2.88, "density_g_per_cm3": 3.25, "volume_Å3_per_atom": 11.71, "magnetic_order": "antiferromagnetic", "kind_of_order_is_decided_in_this_method": true, "net_moment_μB_per_formula_unit": 0.0, "dimensions_of_bonding": 1, "is_polar": false, "nearest_neighbours_Å": {"N–H": 1.02, "Ni–N": 2.03, "H–Br": 2.63}, "neighbours": {"Ni": "2 N at 2.03 Å (180° apart) and 4 Br at 2.64 Å [NiN₂Br₄ octahedron, angles 87 to 93°]", "N": "3 H at 1.02 Å and 1 Ni at 2.03 Å", "H1": "1 N at 1.02 Å, facing 1 N at 2.92 Å (N–H···N 150°, beyond van der Waals contact)", "H2": "1 N at 1.02 Å, facing 1 Br at 2.63 Å (N–H···Br 158°)", "Br": "2 H at 2.63 Å (bonded to other atoms) and 2 Ni at 2.64 Å (Ni–Br–Ni 93°)"}, "shortest_distances_of_other_pairs_Å": {"Ni–Ni": 3.83}, "lowest_mixture_of_other_formulas": [{"formula": "NH4Br", "space_group": "P-43m", "share_of_atoms": 0.818, "formation_energy_eV_per_atom": -0.6, "structure_is_from": "the Materials Project"}, {"formula": "NiBr2", "space_group": "R-3m", "share_of_atoms": 0.068, "formation_energy_eV_per_atom": -0.666, "structure_is_from": "the Materials Project"}, {"formula": "Ni", "share_of_atoms": 0.068}, {"formula": "N2", "share_of_atoms": 0.045}], "energy_above_that_mixture_meV_per_atom": -20}, "structure": {"cell": {"a": 8.286, "b": 8.116, "c": 3.833, "beta": 91.07}, "sites": [["Ni", "2a", 0, 0, 0], ["N", "4i", 0.2452, 0, 0.0048], ["H", "4i", 0.2922, 0, 0.7617], ["H", "8j", 0.207, 0.3995, 0.8709], ["Br", "4h", 0, 0.2238, 0.5]], "relaxed_in": "r²SCAN+U+rVV10 (U = 2.4 eV on Ni)", "before_relaxation": {"source": "a calculated one from the Alexandria database", "space_group": "C2/m", "cell": {"a": 8.466, "b": 8.429, "c": 3.895, "beta": 94.45}, "sites": [["Ni", "2a", 0, 0, 0], ["N", "4i", 0.2409, 0, 0.0338], ["H", "4i", 0.2847, 0, 0.7964], ["H", "8j", 0.2118, 0.4021, 0.8385], ["Br", "4h", 0, 0.2131, 0.5]]}}, "notes_on_the_results": {"notes": ["Through its 2 N and 4 Br, Ni shares edges with 2 Ni.", "The strongest bonds, judged by their lengths, form chains, and the shortest contact between those is H–Br at 2.63 Å. Between atoms other than H it is N–Br at 3.60 Å.", "The formation energy is relative to Ni's fitted energy, N₂ molecules, H₂ molecules and solid Br₂.", "No other structure of this formula was found to lie lower.", "The lowest calculated mixture of competing phases rests on the fitted energy of Ni, with which that metal's compounds are usually off by 0.1 eV for each of its atoms, and seldom by over 0.3. Alloys and other metal-rich compounds of Ni are left out in r²SCAN+U+rVV10, and one of them might lower the mixture.", "Occupations of the d shells' natural orbitals, out of 1 for each spin, with U = 2.4 eV on Ni: Ni, majority 1.00 × 4, 0.99 and minority 1.00 × 3, 0.21, 0.15."]}, "run_times": {"relaxation_and_ground_state": ["The learned potential PET-OMat, first guess at the structure, which DFT may not use (11 atoms): 11 s on 4 vCPUs (AMD EPYC).", "r²SCAN+U+rVV10 single point, 7 runs: from 5 s (11 atoms, 48 k-points, light settings) to 14 s (11 atoms, 72 k-points, spin-polarised) on 4 vCPUs (Intel Xeon), summing to 66 s.", "r²SCAN+U+rVV10 single point, 3 runs (22 atoms, spin-polarised, light settings): from 5 s to 7 s (both of those: 32 k-points) on 16 vCPUs, summing to 17 s.", "r²SCAN+U+rVV10 relaxation, 4 runs (spin-polarised): from 8 s (11 atoms, 300 k-points, 2 steps) to 24 s (22 atoms, 160 k-points, 3 steps) on 16 vCPUs, summing to 57 s.", "r²SCAN+U+rVV10 single point with band energies, 3 runs (22 atoms, 160 k-points, spin-polarised): from 8 s (bands at 25 k-points) to 16 s (bands at 35 k-points) on 16 vCPUs, summing to 36 s.", "Together these used 34 vCPU-minutes."]}}